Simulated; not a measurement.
{"formula": "Y3MgN", "space_group": "R-3c", "property": "electric field gradients and quadrupole couplings", "method": {"name": "r²SCAN", "program": "dft", "known_error": "In our tests on 74 crystals, 83 quadrupole couplings of various elements lay typically 10% from the measured ones, and within 25% four times in five, though small ones can be far off."}, "notes": ["The gradients are for atoms at rest. Vzz is the tensor's principal value of largest size. A coupling is the size of eQVzz/h, for the isotope's tabulated quadrupole moment Q (Stone, IAEA, INDC(NDS)-0833, 2021)."], "caution": "Some of these results are doubtful; see the notes after them.", "values": {"sites": {"Y": {"Vzz_1e21_V_per_m2": -12.9, "asymmetry": 0.05}, "Mg": {"Vzz_1e21_V_per_m2": -0.14, "asymmetry": 0.0, "isotope": "25Mg", "quadrupole_coupling_size_MHz": 0.677, "highest_NQR_line_MHz": 0.203}, "N": {"Vzz_1e21_V_per_m2": 0.06, "asymmetry": 0.0, "Vzz_axis": "along c", "isotope": "14N", "quadrupole_coupling_size_MHz": 0.027, "highest_NQR_line_MHz": 0.02}}}, "structure": {"cell": {"a": 6.889, "c": 16.915}, "sites": [["Y", "18e", 0.479, 0, 0.25], ["Mg", "6a", 0, 0, 0.25], ["N", "6b", 0, 0, 0]], "relaxed_in": "r²SCAN", "starting_structure": "a calculated one from the Alexandria database"}, "ground_state": {"method": "r²SCAN", "program": "dft", "energy_above_hull_meV_per_atom": 0, "magnetic_order": "none"}, "notes_on_the_results": {"notes": ["By Löwdin's projections, N's p orbital along the axis of Vzz holds 1.43 electrons, and the two across it 1.43 each on average. These counts move charge from anions to cations, so they compare only between sites with like neighbours, and to about 0.03 electron. In our tests an imbalance of under 0.2 electron followed the gradient poorly.", "At Y and Mg, a coarser mesh of k-points may change the gradient by up to a quarter, or by 0.04 × 10²¹ V/m² where it is small."]}, "run_times": {"this_property": ["r²SCAN single point with electric field gradients, 2 runs (10 atoms): 7 s (9×9×9 k-mesh) and 11 s (12×12×12 k-mesh) on 16 vCPUs (AMD EPYC).", "r²SCAN single point (10 atoms, 7×7×7 k-mesh): 16 s on 4 vCPUs (AMD EPYC).", "Together these used 5.9 vCPU-minutes."]}}